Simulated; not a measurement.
{"formula": "C12H12Br2N2Zn", "space_group": "P-1", "property": "surface energy and band edges", "of": {"face": "(0 1 -1)", "terminations": ["Br, with H at 0.35 Å, H (out of 3 H) at 0.62 Å, half a plane of C at 1.16 Å, C at 1.33 Å, ZnH (out of ZnCH2) at 1.63 Å, N at 2.00 Å, H at 2.16 Å, CBr at 2.39 Å, CH2 (out of CH3) at 2.57 Å and 2 C at 3.00 Å beneath it as cut", "H (out of CH3), with CH (out of ZnCH2) at 0.89 Å, half a plane of C at 1.42 Å, N at 1.60 Å, 2 H (out of 3 H) at 1.96 Å and CH at 2.62 Å beneath it as cut"]}, "method": {"name": "r²SCAN+rVV10 on a slab, with HSE06 for the band edges that are marked so", "program": "dft", "known_error": "In our tests on ten faces, ionisation energies were on average 0.4 eV off in HSE06 and 0.8 in r²SCAN, and up to 1.1 and 1.7 too low (MgO), and seven faces' affinities 0.3 and 0.4 eV off on average, and up to 0.9 and 1.2; the surface energy is untested."}, "notes": ["The band edges are the crystal's own, and leave out the face's states in the gap, which either side may hold.", "Layers, chains or molecules can stay where the learned potential left them, with forces under the limit, so the outer atoms' moves are unsure.", "The cut isn't flat, but goes round some atoms.", "The cut breaks 1.1 N–Zn (2.02 Å) bonds per nm², for the two new faces together.", "The slab's two sides differ, so its energy and stress are their means, and any pair of numbers is in the order of the terminations.", "The slab is bare and stoichiometric. A learned potential (PET-OMat) chose its cut and starting positions, from which r²SCAN+rVV10 relaxed it, with its middle held. A reconstruction may have been missed.", "The remaining notes are on the crystal's structure and ground state.", "The gap in r²SCAN+rVV10 is typically 20 to 30% too narrow, by our tests."], "caution": "Some of these results are doubtful; see the notes after them.", "structure": {"cell": {"a": 5.506, "b": 8.812, "c": 13.839, "alpha": 89.63, "beta": 97.52, "gamma": 94.5}, "sites": [["N", "2i", 0.1389, 0.3176, 0.1668], ["N", "2i", 0.2352, 0.6161, 0.3183], ["H", "2i", -0.0036, 0.461, 0.3784], ["H", "2i", -0.0004, 0.79, 0.7172], ["H", "2i", 0.0643, 0.7341, 0.0705], ["H", "2i", 0.1406, 0.9425, 0.5937], ["H", "2i", 0.2089, 0.3442, 0.5414], ["H", "2i", 0.251, 0.4148, 0.0421], ["H", "2i", 0.2607, 0.079, 0.5155], ["H", "2i", 0.2761, 0.9961, 0.3421], ["H", "2i", 0.3242, 0.9475, 0.8183], ["H", "2i", 0.3183, 0.0049, 0.0747], ["H", "2i", 0.4576, 0.7853, 0.2638], ["H", "2i", 0.5183, 0.8614, 0.068], ["Zn", "2i", 0.3924, 0.4498, 0.2549], ["C", "2i", 0.0199, 0.7818, 0.796], ["C", "2i", 0.0161, 0.8432, 0.4069], ["C", "2i", 0.0611, 0.3098, 0.5836], ["C", "2i", 0.053, 0.5808, 0.3717], ["C", "2i", 0.0566, 0.7511, 0.9925], ["C", "2i", 0.0921, 0.034, 0.5427], ["C", "2i", 0.1195, 0.3329, 0.0695], ["C", "2i", 0.2015, 0.8699, 0.8536], ["C", "2i", 0.2061, 0.8788, 0.3508], ["C", "2i", 0.2231, 0.8557, 0.9547], ["C", "2i", 0.3096, 0.7633, 0.3079], ["C", "2i", 0.4141, 0.9444, 0.0238], ["Br", "2i", 0.3413, 0.4258, 0.8462], ["Br", "2i", 0.4722, 0.7116, 0.614]], "relaxed_in": "r²SCAN+rVV10", "starting_structure": "a measured one from the Crystallography Open Database", "slab": {"atoms": 174, "thickness_A": 22.2, "surface_cell": {"a": 5.51, "b": 16.45, "gamma": 81.3}}}, "values": {"mean_surface_energy_J_per_m2": 0.24, "ionisation_energy_eV": [6.91, 6.28], "electron_affinity_eV": [3.15, 2.53], "ionisation_energy_hse06_eV": [7.4, 6.76], "electron_affinity_hse06_eV": [2.78, 2.14], "filled_surface_states_above_valence_top_eV": 0.39, "empty_surface_states_below_conduction_bottom_eV": 0.39, "mean_tensile_surface_stress_averaged_over_directions_N_per_m": 0.1, "outer_atoms_move_out_from_slab_middle_A": [{"Br": -0.12}, {"H": -1.24}]}, "ground_state": {"method": "r²SCAN+rVV10", "program": "dft", "energy_above_hull_meV_per_atom": 161, "magnetic_order": "none"}, "notes_on_the_results": {"notes": ["Relaxing moves H atoms by up to 1.7 Å, so the values are of a face that has rearranged, and may no longer end as it was cut."]}, "run_times": {"this_property": ["The learned potential PET-OMat, first guess at the structure, which DFT may not use (58 atoms): 25 s on 4 vCPUs (AMD EPYC).", "The learned potential PET-OMat, screening and relaxations of candidate slabs, 5 runs: from 12 s (at most 128 atoms) to 20 min (at most 200 atoms, 7 faces) on 16 vCPUs (AMD EPYC), summing to 54 min.", "r²SCAN+rVV10 relaxation in a fixed cell, 6 runs (cell with vacuum): from 65 s (116 atoms, 3 k-points, 11 steps) to 4.1 min (232 atoms, 4 k-points, 24 steps) on 16 vCPUs (AMD EPYC), summing to 14 min.", "r²SCAN+rVV10 single point, 13 runs: from 11 s (58 atoms, 20 k-points) to 78 s (232 atoms, 6 k-points, cell with vacuum) on 16 vCPUs (AMD EPYC), summing to 7.8 min.", "r²SCAN+rVV10 single point with band energies, 5 runs: from 8 s (58 atoms, 12 k-points, bands at 1 k-point) to 3.2 min (174 atoms, 8 k-points, bands at 22 k-points, cell with vacuum) on 16 vCPUs (AMD EPYC), summing to 7.1 min.", "HSE06 single point with band energies (58 atoms, 12 k-points, bands at 8 k-points): 29 s on 32 vCPUs (Intel Xeon).", "HSE06 single point, 3 runs (cell with vacuum): from 1.8 min (116 atoms, 3 k-points) to 3.0 min (174 atoms, 2 k-points) on 16 vCPUs (AMD EPYC), summing to 7.2 min.", "Together these used 24 vCPU-hours.", "These runs were for 3 cuts of its faces together."]}}